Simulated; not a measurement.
{"material": "amorphous SiO₂/largely crystalline HfO₂ with an oxide layer of 75% Ge and 25% Y", "family": "dipole layers between amorphous silica and largely crystalline hafnia", "design": {"dopant": "Ge", "codopant": "Y", "share": 25}, "added_cations_1e14_per_cm2": {"Ge": 5.44, "Y": 1.81}, "method": "Learned potentials made this structure. NEP89 quenched the two films, and PET-MAD relaxed them, and then, with every mass set to 25 u, melted the middle of the stack at 5000 K, held it at 3200 K for 4.5 ps, cooled it to 1400 K in 9 ps and then to 100 K, and relaxed it. r²SCAN at 500 eV (PAW, Γ point, dipole correction) then relaxed it for up to 12 steps, towards 0.12 eV/Å. Atoms tagged 0 stayed where the potentials put them, and those tagged 2 moved as one body. The undoped stacks' and crystalline oxides' values were calculated beforehand in the DFT code, with the same PAW files. A threshold shift is the vacuum step of a blank, which is the same stack with a layer of HfO₂, less this stack's.", "check_against_measurements": "This method missed its check: for six elements, differences between mean shifts were 0.32 V off, where 0.25 was allowed and predicting no change gives 0.44. That supports a large change's direction, and not its size. The other quantities are unchecked. No measured shift was compared for Ge. Measured with Y alone, in other stacks: −0.14 V for 0.1 nm of its oxide, and −0.22 V for 0.7 nm (Zheng et al., IEEE Transactions on Electron Devices, 2022).", "limits": "There is no silicon channel, gate metal or fixed charge, and the layer was put at the interface by hand. The potentials have no explicit long-range electrostatics. PET-MAD's energies favour large dipoles more than r²SCAN's do, so it probably exaggerates differences between layers. The slab's free faces can set its gap. The melt's height is fixed by an assumed volume for each oxide, which the added thickness mostly repeats.", "note": "This is one small glass. Its step scatters from glass to glass by 0.6 to 1.2 V, depending on the layer, so only the mean of many is a prediction. A state's shares are as the DFT code divides it among the atoms, and another division would give other shares.", "zero_of_the_shifts": "The blank only adds HfO₂ to HfO₂, which should shift nothing, yet its vacuum step lies 0.26 ± 0.05 V from that of the stack with no layer, for an unknown cause. So the zero of these shifts is unsure by about that much, and those from the blank were mostly more negative than the measured ones. This layer's mean shift is negative from the blank and positive from the stack with no layer, so the calculation doesn't show which way it moves a threshold.", "threshold_shift_of_all_cells_V": {"mean": -0.084, "standard_error": 0.071, "cells": 126, "mean_from_the_stack_with_no_layer": 0.177}, "r2SCAN": {"vacuum_step_hafnia_less_silica_eV": -2.209, "slab_gap_eV": 3.536, "highest_filled_state_shares": {"O": 0.95, "Si": 0.03, "Hf": 0.0, "Y": 0.01, "Ge": 0.0}, "lowest_empty_state_shares": {"O": 0.57, "Si": 0.01, "Hf": 0.14, "Y": 0.02, "Ge": 0.26}, "threshold_shift_V": 1.475, "largest_force_left_eV_per_angstrom": 0.058, "dopants": {"Ge": {"effective_coordination_number": 3.9, "oxygen_bond_angstrom": 1.754, "share_of_its_oxygens_on_Si": 0.37, "share_of_its_oxygens_on_Hf": 0.32}, "Y": {"effective_coordination_number": 4.29, "oxygen_bond_angstrom": 2.202, "share_of_its_oxygens_on_Si": 0.43, "share_of_its_oxygens_on_Hf": 0.29}}, "Si_O_Si_bridges": 42, "oxygens_on_one_Si": 12, "O_O_bonds": 0}, "structure_from_the_learned_potentials": {"cell_angstrom": [10.5, 10.5, 29.0], "elements": "O O Si O O O O O O O Si O O O Si Si O O Si Si O O Si Si O O Si O Si Si O Si Si Si Si Si O Si Si O Si O Si O O O O O Si O O O O O O Si O O O O O O O Si O O Si O O O O O O Hf Hf Hf O O O Hf O O O O O Hf O O O Hf Hf Hf O O O Hf O O O O O Hf O O O O O O O Hf O O O O Hf O Hf O O Hf Hf O O O Hf O O O O O Hf O Hf Hf Hf Hf O Hf O O O Hf O Hf O O Y O Ge O Ge O O O O O Ge Y O O Ge O O O Ge Ge O", "tags": "10100010110100101111011010000011100011111111101011110000100000100001011122112221211122111112122221211212212122121111121221112222222111121112222111111111111111111111111", "positions_angstrom": [[8.333, 8.921, 9.888], [10.096, 2.97, 6.023], [0.064, 0.497, 11.003], [10.276, 7.886, 8.146], [8.275, 9.634, 7.502], [0.673, 5.413, 7.264], [7.616, 3.189, 10.066], [6.567, 9.819, 5.358], [1.264, 6.476, 9.767], [10.454, 0.795, 14.511], [7.968, 6.648, 6.372], [0.934, 7.029, 15.638], [10.433, 0.871, 7.567], [6.603, 4.826, 8.364], [8.963, 5.693, 11.51], [10.237, 1.318, 6.012], [9.796, 4.417, 10.911], [9.588, 7.179, 11.318], [6.204, 9.127, 12.927], [2.083, 6.801, 11.15], [8.426, 7.992, 5.516], [3.638, 0.35, 10.292], [3.949, 4.267, 11.603], [3.906, 7.888, 7.922], [2.632, 8.354, 11.204], [9.047, 0.356, 5.388], [1.273, 0.52, 8.398], [5.052, 3.951, 6.542], [8.095, 9.594, 5.89], [8.754, 8.41, 8.454], [5.402, 4.347, 10.894], [3.89, 9.274, 10.69], [3.354, 1.881, 9.766], [2.573, 0.771, 5.858], [4.541, 2.48, 6.993], [5.128, 10.182, 6.023], [0.794, 10.211, 9.737], [0.837, 1.779, 13.601], [8.787, 8.587, 11.394], [8.848, 5.487, 13.122], [6.715, 4.536, 9.976], [4.184, 7.58, 16.54], [5.005, 2.065, 16.492], [3.238, 5.658, 11.193], [3.277, 2.93, 10.98], [2.347, 10.496, 7.294], [6.159, 5.775, 15.392], [4.578, 6.407, 7.773], [9.232, 3.209, 9.944], [0.221, 3.306, 13.566], [7.555, 5.728, 10.7], [6.674, 0.027, 13.448], [7.896, 7.128, 7.941], [5.435, 1.147, 6.705], [3.135, 2.264, 6.197], [9.962, 4.317, 6.985], [7.517, 8.348, 12.33], [4.354, 2.448, 8.599], [2.32, 7.533, 7.683], [6.473, 6.124, 6.014], [8.878, 5.3, 6.262], [1.109, 0.936, 5.177], [4.304, 8.491, 9.346], [0.96, 6.769, 8.158], [9.624, 3.639, 8.432], [4.681, 8.892, 6.908], [5.628, 5.337, 7.165], [1.903, 1.874, 9.038], [3.78, 10.468, 5.099], [9.701, 9.867, 11.808], [1.045, 1.164, 12.1], [9.727, 1.733, 10.358], [5.872, 5.706, 21.891], [7.127, 2.204, 23.472], [8.84, 3.835, 18.552], [6.25, 2.189, 19.821], [8.595, 5.708, 22.077], [5.872, 2.204, 21.89], [5.835, 0.455, 23.847], [3.691, 7.514, 18.429], [5.833, 7.46, 23.846], [2.513, 2.217, 18.343], [2.065, 4.058, 19.958], [10.2, 2.261, 18.293], [0.58, 3.956, 23.838], [9.711, 7.456, 22.365], [4.828, 9.224, 18.464], [9.997, 7.327, 20.109], [8.559, 7.355, 16.345], [3.523, 0.351, 18.475], [8.801, 0.488, 18.453], [7.129, 9.202, 23.472], [9.085, 0.178, 16.529], [3.347, 2.207, 22.086], [5.875, 9.201, 21.889], [9.709, 3.956, 22.364], [0.581, 0.455, 23.839], [7.3, 7.355, 19.86], [8.597, 9.205, 22.078], [7.301, 0.471, 20.054], [7.63, 9.247, 18.315], [4.459, 7.459, 22.376], [10.207, 9.038, 18.151], [8.276, 7.454, 23.895], [3.021, 3.956, 23.898], [4.788, 7.415, 20.25], [5.833, 3.958, 23.847], [4.746, 3.904, 20.244], [8.274, 3.956, 23.891], [1.872, 9.205, 23.472], [9.997, 4.069, 20.197], [0.579, 7.456, 23.839], [4.082, 3.41, 16.062], [8.049, 2.729, 13.525], [6.164, 5.683, 19.808], [2.039, 0.378, 19.995], [1.026, 2.166, 19.774], [0.623, 5.7, 21.882], [7.7, 2.207, 18.286], [1.873, 5.704, 23.471], [7.128, 5.706, 23.472], [2.077, 7.42, 19.846], [4.758, 0.61, 20.174], [5.092, 2.511, 18.132], [9.71, 0.457, 22.366], [3.344, 9.208, 22.086], [3.02, 0.457, 23.901], [3.345, 5.708, 22.085], [0.62, 2.204, 21.884], [8.276, 0.455, 23.894], [4.461, 0.457, 22.377], [10.042, 0.384, 20.155], [8.721, 7.601, 18.372], [0.951, 9.174, 19.735], [6.237, 9.211, 19.834], [4.461, 3.958, 22.375], [4.807, 5.67, 18.356], [3.584, 3.965, 18.557], [3.908, 4.065, 13.238], [0.622, 9.201, 21.884], [8.593, 2.205, 22.078], [1.874, 2.206, 23.47], [3.019, 7.456, 23.9], [0.927, 5.736, 19.792], [4.074, 0.759, 16.588], [10.369, 5.445, 17.902], [7.967, 1.0, 14.746], [1.322, 6.662, 12.613], [1.957, 7.374, 14.095], [6.405, 1.968, 15.836], [3.004, 3.545, 14.652], [2.347, 5.692, 17.92], [5.686, 8.231, 14.169], [3.473, 6.473, 14.243], [8.855, 4.515, 15.67], [7.34, 3.996, 19.991], [9.121, 3.958, 13.92], [0.518, 9.682, 15.98], [2.332, 1.994, 14.252], [2.272, 9.272, 18.005], [7.744, 5.841, 16.105], [1.773, 9.048, 14.33], [1.658, 4.353, 15.52], [5.057, 9.202, 11.779], [1.137, 5.592, 16.601], [4.917, 7.029, 15.102], [7.668, 5.536, 17.947]]}, "structure_after_r2SCAN": {"cell_angstrom": [10.5, 10.5, 29.0], "elements": "O O Si O O O O O O O Si O O O Si Si O O Si Si O O Si Si O O Si O Si Si O Si Si Si Si Si O Si Si O Si O Si O O O O O Si O O O O O O Si O O O O O O O Si O O Si O O O O O O Hf Hf Hf O O O Hf O O O O O Hf O O O Hf Hf Hf O O O Hf O O O O O Hf O O O O O O O Hf O O O O Hf O Hf O O Hf Hf O O O Hf O O O O O Hf O Hf Hf Hf Hf O Hf O O O Hf O Hf O O Y O Ge O Ge O O O O O Ge Y O O Ge O O O Ge Ge O", "tags": "10100010110100101111011010000011100011111111101011110000100000100001011122112221211122111112122221211212212122121111121221112222222111121112222111111111111111111111111", "positions_angstrom": [[8.36, 8.938, 9.89], [10.096, 2.97, 6.023], [0.097, 0.493, 10.963], [10.276, 7.886, 8.146], [8.275, 9.634, 7.502], [0.673, 5.413, 7.264], [7.651, 3.201, 10.072], [6.567, 9.819, 5.358], [1.228, 6.446, 9.747], [10.671, 0.945, 14.378], [7.968, 6.648, 6.372], [1.311, 7.11, 15.434], [10.433, 0.871, 7.567], [6.603, 4.826, 8.364], [9.023, 5.721, 11.478], [10.237, 1.318, 6.012], [9.839, 4.426, 10.898], [9.644, 7.213, 11.316], [6.28, 9.266, 12.822], [2.114, 6.774, 11.067], [8.426, 7.992, 5.516], [3.667, 0.346, 10.306], [4.006, 4.306, 11.504], [3.906, 7.888, 7.922], [2.621, 8.342, 11.145], [9.047, 0.356, 5.388], [1.273, 0.52, 8.398], [5.052, 3.951, 6.542], [8.095, 9.594, 5.89], [8.754, 8.41, 8.454], [5.463, 4.37, 10.851], [3.898, 9.265, 10.679], [3.371, 1.872, 9.768], [2.573, 0.771, 5.858], [4.541, 2.48, 6.993], [5.128, 10.182, 6.023], [0.785, 10.175, 9.707], [1.068, 1.851, 13.418], [8.826, 8.608, 11.387], [8.951, 5.497, 13.097], [6.773, 4.554, 9.954], [4.226, 7.41, 16.236], [5.266, 2.015, 16.189], [3.285, 5.658, 11.018], [3.322, 2.938, 10.976], [2.347, 10.496, 7.294], [6.404, 5.909, 15.07], [4.578, 6.407, 7.773], [9.26, 3.21, 9.943], [0.521, 3.404, 13.371], [7.615, 5.751, 10.678], [6.797, 0.227, 13.036], [7.896, 7.128, 7.941], [5.435, 1.147, 6.705], [3.135, 2.264, 6.197], [9.962, 4.317, 6.985], [7.55, 8.353, 12.315], [4.354, 2.448, 8.599], [2.32, 7.533, 7.683], [6.473, 6.124, 6.014], [8.878, 5.3, 6.262], [1.109, 0.936, 5.177], [4.328, 8.492, 9.339], [0.96, 6.769, 8.158], [9.624, 3.639, 8.432], [4.681, 8.892, 6.908], [5.628, 5.337, 7.165], [1.907, 1.857, 9.065], [3.78, 10.468, 5.099], [9.726, 9.901, 11.823], [1.182, 1.152, 11.958], [9.749, 1.732, 10.355], [6.278, 5.654, 21.573], [7.532, 2.152, 23.154], [9.163, 3.796, 18.186], [6.613, 2.151, 19.496], [9.001, 5.656, 21.759], [6.278, 2.153, 21.572], [6.24, 0.404, 23.529], [4.004, 7.474, 18.169], [6.239, 7.409, 23.528], [2.826, 2.167, 18.034], [2.43, 4.006, 19.675], [10.526, 2.207, 17.952], [0.986, 3.905, 23.521], [10.117, 7.405, 22.047], [5.179, 9.156, 18.105], [10.366, 7.302, 19.813], [8.869, 7.299, 16.051], [3.876, 0.312, 18.186], [9.114, 0.442, 18.144], [7.535, 9.151, 23.154], [9.283, 0.097, 16.224], [3.753, 2.155, 21.768], [6.281, 9.15, 21.571], [10.115, 3.905, 22.046], [0.986, 0.404, 23.521], [7.672, 7.301, 19.549], [9.002, 9.154, 21.76], [7.659, 0.43, 19.732], [7.967, 9.19, 18.017], [4.865, 7.407, 22.059], [10.535, 9.037, 17.852], [8.682, 7.403, 23.577], [3.427, 3.905, 23.581], [5.175, 7.386, 19.943], [6.239, 3.907, 23.529], [5.132, 3.836, 19.92], [8.68, 3.905, 23.573], [2.278, 9.154, 23.154], [10.364, 4.01, 19.846], [0.985, 7.404, 23.521], [4.323, 3.385, 15.874], [8.395, 2.679, 13.231], [6.529, 5.635, 19.471], [2.405, 0.356, 19.711], [1.357, 2.133, 19.447], [1.029, 5.649, 21.565], [8.019, 2.173, 17.942], [2.279, 5.652, 23.153], [7.534, 5.655, 23.154], [2.429, 7.388, 19.572], [5.138, 0.526, 19.865], [5.39, 2.385, 17.842], [10.116, 0.406, 22.048], [3.75, 9.157, 21.768], [3.426, 0.405, 23.583], [3.751, 5.656, 21.767], [1.025, 2.153, 21.566], [8.682, 0.403, 23.576], [4.867, 0.406, 22.06], [10.405, 0.351, 19.845], [9.086, 7.558, 18.066], [1.305, 9.155, 19.43], [6.58, 9.158, 19.503], [4.867, 3.907, 22.057], [5.117, 5.631, 18.071], [3.917, 3.911, 18.26], [4.032, 4.21, 13.143], [1.028, 9.15, 21.566], [8.999, 2.154, 21.76], [2.28, 2.154, 23.153], [3.425, 7.405, 23.582], [1.275, 5.69, 19.49], [4.337, 0.709, 16.261], [10.641, 5.53, 17.62], [8.192, 0.955, 14.422], [1.414, 6.602, 12.549], [2.208, 7.49, 13.844], [6.652, 1.983, 15.502], [3.202, 3.537, 14.498], [2.637, 5.64, 17.7], [5.923, 8.62, 14.284], [3.833, 6.81, 13.724], [9.032, 4.405, 15.512], [7.717, 3.949, 19.665], [9.382, 3.932, 13.75], [0.812, 9.806, 15.728], [2.577, 1.99, 14.05], [2.612, 9.25, 17.746], [7.979, 5.833, 15.811], [1.901, 9.154, 14.018], [1.893, 4.36, 15.358], [5.033, 9.125, 11.801], [1.451, 5.669, 16.369], [5.16, 7.182, 14.826], [7.914, 5.496, 17.643]]}, "run_times": ["melt and quench of 2 cells with the learned potential PET-MAD, 64 runs (167 atoms): 2,322 to 6,673 s each on 4 vCPUs (AMD EPYC, Intel Xeon).", "r²SCAN relaxation, 127 runs (167 atoms): 107 to 737 s each on 16 vCPUs (AMD EPYC, Intel Xeon).", "HSE06 single point, 4 runs (167 atoms): 471 to 529 s each on 16 vCPUs (AMD EPYC)."]}